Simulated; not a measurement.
{"formula": "ScTi2GaN", "space_group": "P4/mmm", "property": "relaxed structure and formation energy", "method": {"name": "r²SCAN", "program": "dft", "known_error": "On compounds other than oxides and halides in our tests, it missed measured formation enthalpies by 0.06 eV per atom and volumes by 1.6% on average. Its competing phases and elements may have used any of our builds. Put on one zero, their energies agreed within 0.13 meV per atom in nine of ten, but about one magnetic run in fifty ended in another state."}, "notes": ["A learned potential took the relaxation's first steps, and DFT finished it. No distortion of lower symmetry was looked for, except any that an order of spins or orbitals brings, so the crystal may be unstable against one.", "The hull is built from a list of measured and predicted phases of these elements, in the same method. Most of those were relaxed by a learned potential and then loosely by DFT, which in a few left the potential's cell as it was.", "In our tests the cohesive energies of 22 transition metals missed by 0.4 eV per atom on average, and a compound carries its elements' errors in proportion.", "The states at the Fermi level are averaged over about 0.1 eV.", "Our list of phases has no other structure of this formula, so none was compared."], "caution": "Some of these results are doubtful; see the notes after them.", "values": {"formation_energy_eV_per_atom": -1.11, "energy_above_hull_meV_per_atom": 103, "cohesive_energy_eV_per_atom": 5.32, "band_gap_eV": 0.0, "states_at_fermi_level_per_eV_per_atom": 0.65, "unenhanced_sommerfeld_coefficient_mJ_per_K2_per_mol_of_atoms": 1.53, "density_g_per_cm3": 5.08, "volume_Å3_per_atom": 14.68, "magnetic_order": "ferrimagnetic", "kind_of_order_is_decided_in_this_method": false, "net_moment_μB_per_formula_unit": 0.43, "dimensions_of_bonding": 3, "is_polar": false, "nearest_neighbours_Å": {"Ti–N": 2.05, "Sc–N": 2.18, "Sc–Ga": 2.9}, "neighbours": {"Sc": "2 N at 2.18 Å (180° apart), 4 Ga at 2.90 Å and 8 Ti at 2.99 Å", "Ti": "2 N at 2.05 Å (180° apart), 4 Ti at 2.90 Å, 4 Sc at 2.99 Å and 4 Ga at 2.99 Å", "Ga": "4 Sc at 2.90 Å and 8 Ti at 2.99 Å [cuboctahedron]", "N": "4 Ti at 2.05 Å and 2 Sc at 2.18 Å [NTi₄Sc₂ octahedron]"}, "lowest_mixture_of_other_formulas": [{"formula": "Ti3GaN", "space_group": "Cmcm", "share_of_atoms": 0.667, "formation_energy_eV_per_atom": -1.175, "structure_is_from": "OQMD"}, {"formula": "Sc3GaN", "space_group": "Pm-3m", "share_of_atoms": 0.333, "formation_energy_eV_per_atom": -1.288, "structure_is_by_analogy": true}], "energy_above_that_mixture_meV_per_atom": 103}, "structure": {"cell": {"a": 4.105, "c": 4.357}, "sites": [["Sc", "1a", 0, 0, 0], ["Ti", "2e", 0, 0.5, 0.5], ["Ga", "1c", 0.5, 0.5, 0], ["N", "1b", 0, 0, 0.5]], "relaxed_in": "r²SCAN", "before_relaxation": {"source": "a calculated one from the Alexandria database", "space_group": "P4/mmm", "cell": {"a": 4.13, "c": 4.355}, "sites": [["Sc", "1a", 0, 0, 0], ["Ti", "2e", 0, 0.5, 0.5], ["Ga", "1c", 0.5, 0.5, 0], ["N", "1b", 0, 0, 0.5]]}}, "notes_on_the_results": {"notes": ["The formation energy is relative to hcp Sc (ferromagnetic in r²SCAN, unlike the real metal; the moments lower that metal by about 40 meV per Sc atom), ω-Ti (lower in r²SCAN than its usual form), α-Ga and N₂ molecules.", "The magnetic order is undecided, since the lowest states are too close to rank with confidence. DFT often gives a metal weak moments that the real one lacks, so this one's may not be real.", "In its magnetic order, a distortion strains the crystal by up to 0.5%, which is averaged out in the structure that is given."]}, "run_times": {"relaxation_and_ground_state": ["The learned potential PET-MAD, first guess at the structure, which DFT may not use (5 atoms): 14 s on 4 vCPUs (AMD EPYC).", "r²SCAN single point, 9 runs: from 5 s (5 atoms, 432 k-points, light settings) to 45 s (10 atoms, 216 k-points, spin-polarised, light settings) on 4 vCPUs, summing to 2.5 min.", "r²SCAN single point (10 atoms, 576 k-points, spin-polarised): 17 s on 16 vCPUs (AMD EPYC).", "r²SCAN relaxation, 2 runs (5 atoms, 490 k-points): 10 s (5 steps) and 19 s (spin-polarised, 4 steps) on 4 vCPUs (Intel Xeon).", "r²SCAN relaxation, 3 runs (10 atoms, spin-polarised): from 10 s (294 k-points, 4 steps) to 32 s (576 k-points, 5 steps) on 16 vCPUs (AMD EPYC), summing to 60 s.", "r²SCAN single point, 4 runs (spin-polarised, light settings): from 34 s (10 atoms, 216 k-points) to 73 s (5 atoms, 432 k-points) on 4 vCPUs, summing to 3.6 min.", "r²SCAN single point with band energies (10 atoms, 576 k-points, bands at 240 k-points, spin-polarised): 30 s on 16 vCPUs (Intel Xeon).", "Together these used 56 vCPU-minutes."]}}